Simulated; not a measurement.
{"step": "Ti(CH3)Br3* + H* → TiBr3* + CH4*", "face": "Al₃Ti(110)", "about": "Part of a network of reactions for the thermal atomic layer deposition of Al3Ti on itself. The slab was cut from the crystal at rev-vdW-DF2's lattice (a = 3.833, c = 8.610 Å), and is 8.1 Å thick, with its lowest 57% of atoms held and Al outermost. In rev-vdW-DF2 it had the lowest surface energy of 23 endings of 9 low-index faces that aren't polar, each in its smallest cell, at chemical potentials midway between those of the film's equilibria with its two neighbouring solids. In rev-vdW-DF2's tests of this slab with Cl, CO and an adatom, a finer k-mesh than the energies' moved an energy of adsorption by up to 0.03 eV (1.9%), a wider cell (where the site was the same) by 0.007 eV (0.5%), and more held layers by 0.07 eV (4.5%), where the percentages are of those energies' mean size.", "method": "Plane-wave PAW DFT in our DFT code. rev-vdW-DF2 made the structures and vibrations, from starts that learned potentials proposed, and r²SCAN+rVV10, optB88-vdW and RPBE are single points on those structures. optB88-vdW is close kin to rev-vdW-DF2, so their agreement shows little, and RPBE has no dispersion, so it binds large fragments too weakly. A star marks what is adsorbed. Each fragment is alone in its cell on a clean face, where a film that grows is crowded and rough. Energies are electronic, with no zero-point energy unless they say so. The slab is Al66Ti18, with its lowest 48 atoms held, in a cell of 1.40 nm² by 27.5 Å, with a dipole correction. Its k-mesh is 2×2 shifted for structures and 3×3 shifted for energies, which are extrapolated from a Gaussian smearing of 0.2 eV. Each energy had a search for lower electronic states. rev-vdW-DF2's also tested for a magnet, and the other methods have spin only where it found one. Wavenumbers are with the slab held still, so by the reduced mass the stretch of a bond to one of its atoms is too low, by up to about half where that atom is much the lighter. Reactants and products are each at their lowest found, and apart, from runs that aren't among those timed here. Atoms count as bonded within 1.22 times the sum of their covalent radii plus 0.1 Å, and hollows of different stacking aren't told apart.", "search": "The learned potential PET-MAD began 18 scans and 40 guesses with the bonds half made, and refined the lowest, which it also tried at 24 other places. Another learned potential climbed from 32 copies of the lowest tops. DFT tried 3 of the lowest paths, and a lower one may exist. Moves between sites and conformers are taken to be faster than the step. One calculator jumped between all these structures, which is the likely cause of any warning on its trajectory's energy.", "known_errors": ["Against 15 barriers of small molecules on Ru, Rh, Ir and NiAl, derived from measurements (three are those of functionals that match molecular beams, one of them RPBE), the mean absolute error was 0.41 eV (46% of the mean size) in rev-vdW-DF2, 0.50 (55%) in r²SCAN+rVV10, 0.35 (39%) in optB88-vdW and 0.16 (18%) in RPBE. On average rev-vdW-DF2 put the 7 from the gas 0.56 eV (77%) too low, the 5 splittings on the surface 0.29 eV (31%) too low and the 3 recombinations 0.28 eV (22%) too high. In rev-vdW-DF2, 29 differences between them of over 0.2 eV (0.87 on average) were 58% off, and 86% had the right sign. So rev-vdW-DF2 missed our pass mark (0.2 eV and 25%, with differences under 50% off and 85% right in sign). RPBE met it. Trends between faces are barely tested. No measured case had a halogen, a precursor or a large ligand, or was on Mo or a silicide.", "In all 26 whole reactions that were checked against tabulated enthalpies (of metal halides, carbonyls and RuO₄), all four methods put the way from the gaseous precursor to the film too far uphill, by a mean 1.6 to 1.9 eV a molecule (47% to 57% of the mean size). Their spread doesn't show this error, and how it's shared among the steps is unknown.", "A random 162 steps were searched again on PET-MAD alone, about three times as hard and from another seed. In rev-vdW-DF2 its top was over 0.1 eV lower (about 14% of a typical barrier) in 24, and that much higher in 11. Only 10 of the lower ones were converged saddles that lead to the products, and those were at most 0.5 eV lower.", "As a test of the program alone, VASP made r²SCAN+rVV10 single points on the same structures for 1099 steps of smaller fragments without spin. Its barriers differed from our DFT code's by a mean 0.004 eV (0.6% of their mean size), and by at most 0.03."], "outcome": "The top is a saddle that was converged on DFT's forces, with a negative curvature along its mode. DFT relaxations from its two sides gave the structures before and after it. Those could stop at 0.05 eV/Å, so either may be a shelf and no true minimum.", "top_above_the_reactants_eV": {"rev-vdW-DF2": 0.95, "r²SCAN+rVV10": 0.97, "optB88-vdW": 0.94, "RPBE": 0.73, "range": "0.24 eV, 27% of their mean size (0.03 eV without RPBE)"}, "reaction_energy_eV": {"rev-vdW-DF2": -0.22, "r²SCAN+rVV10": -0.31, "optB88-vdW": -0.25, "RPBE": -0.72, "range": "0.50 eV, 133% of their mean size (0.09 eV without RPBE)", "signs": "agree"}, "rates": {"about": "By transition-state theory, at kT/h over the highest in free energy of the top and the two sides, with no tunnelling, diffusion or count of equivalent paths. Where two fragments meet, a constant is per site, and is to be multiplied by both coverages. The adsorbate's atoms vibrate harmonically on a rigid slab, with imaginary modes and those under 50 cm⁻¹ raised to that, which understates the entropy of what is loosely bound.", "°C": [200, 300, 400], "forward": {"rev-vdW-DF2_zero_point_change_to_the_top_eV": -0.01, "rev-vdW-DF2_prefactor_over_the_top_at_300_°C_per_s": "2.2e+13", "log10_rate_constant_per_s": {"rev-vdW-DF2": [3.3, 5.1, 6.4], "r²SCAN+rVV10": [3.0, 4.9, 6.2], "optB88-vdW": [3.4, 5.2, 6.4], "RPBE": [5.6, 7.0, 8.0], "range": [2.6, 2.1, 1.8], "range_without_RPBE": [0.4, 0.3, 0.2]}}, "backward": {"rev-vdW-DF2_zero_point_change_to_the_top_eV": -0.1, "rev-vdW-DF2_prefactor_over_the_top_at_300_°C_per_s": "4.7e+09", "log10_rate_constant_per_s": {"rev-vdW-DF2": [-1.6, 0.3, 1.6], "r²SCAN+rVV10": [-2.8, -0.7, 0.8], "optB88-vdW": [-1.9, 0.1, 1.5], "RPBE": [-4.6, -2.2, -0.4], "range": [3.0, 2.5, 2.0], "range_without_RPBE": [1.2, 1.0, 0.8]}}}, "in_rev-vdW-DF2": {"apart": {"Ti(CH3)Br3*": "Ti to 4 Al and 1 Ti; Br to 1 Al (×3); C to 1 Al", "H*": "H to 2 Al and 1 Ti", "TiBr3*": "Ti to 4 Al and 1 Ti; Br to 1 Al (×3)", "CH4*": "no bond to the slab"}, "along_the_path": {"before": {"eV_against_the_top_on_the_structures_mesh": -0.21, "parting_Ti1–C5_Å": 2.16, "forming_C5–H9_Å": 2.17, "bonded": "Ti to 3 Al and 1 Ti; Br to 1 Al (×3); H to 1 Al"}, "top": {"eV_against_the_top_on_the_structures_mesh": 0.0, "parting_Ti1–C5_Å": 2.3, "forming_C5–H9_Å": 1.54, "bonded": "Ti to 3 Al and 1 Ti; Br to 1 Al (×3); H to 1 Al"}, "after": {"eV_against_the_top_on_the_structures_mesh": -1.11, "parting_Ti1–C5_Å": 4.82, "forming_C5–H9_Å": 1.1, "bonded": "Ti to 4 Al and 1 Ti; Br to 1 Al (×3)"}}, "at_the_top": {"bonds_to_the_slab_Å": {"Ti1–Al(s)": [2.72, 3.02, 3.09], "Ti1–Ti(s)": [2.99], "Br2–Al(s)": [2.49], "Br3–Al(s)": [2.5], "Br4–Al(s)": [2.5], "H9–Al(s)": [1.9]}, "own_bonds_Å": {"Ti1–Br2": 2.64, "Ti1–Br3": 2.72, "Ti1–Br4": 2.66, "Ti1–C5": 2.3, "C5–H6": 1.1, "C5–H7": 1.1, "C5–H8": 1.1, "Ti1–H9": 1.79}, "bader_charge_e": -1.52, "bader_charges_e": {"Ti1": 1.3, "Br2": -0.7, "Br3": -0.73, "Br4": -0.71, "C5": -0.28, "H6": 0.02, "H7": 0.01, "H8": 0.02, "H9": -0.45}, "work_function_eV": {"clean": 4.3, "with_it": 4.52}, "d_band_centre_of_the_bonded_atoms_when_clean_eV": 1.23, "largest_move_of_a_slab_atom_Å": 0.14, "wavenumbers_cm-1": "846i 23 42 46 81 94 99 121 125 128 151 177 202 214 242 289 380 521 779 912 1168 1384 1408 1570 2897 3007 3051", "structure_Å": "Ti1 0.00 0.00 1.70; Br2 1.78 -1.75 2.55; Br3 1.88 1.76 2.55; Br4 -1.63 1.97 2.42; C5 -1.22 -0.97 3.38; H6 -1.10 -2.02 3.68; H7 -0.69 -0.34 4.11; H8 -2.28 -0.70 3.37; H9 -1.05 -1.43 1.92; Ti(s) 0.32 0.24 -1.27; Al(s) -1.06 -1.92 0.09; Al(s) 1.70 -1.89 0.07; Al(s) -1.04 2.39 0.03; Al(s) 1.70 2.35 0.13"}}, "doubts": ["Some of these results are doubtful; see the notes after them."], "notes_on_the_results": {"doubts": ["TiBr3* has a moment in r²SCAN+rVV10 that differs from rev-vdW-DF2's by over 2 μB, so that energy may include the slab's own magnetism.", "TiBr3* had the program's warning on its electronic state: unconfirmed state."]}, "run_times": ["a search for a fragment's poses with the learned potential PET-MAD (92 atoms): 705 s on 16 vCPUs (Intel Xeon).", "a search for a step's saddles with the learned potential PET-MAD (93 atoms): 2,992 s on 16 vCPUs (Intel Xeon).", "rev-vdW-DF2 search for a saddle and its ends in our DFT code, with the learned potential PET-MAD choosing the steps, 2 runs (93 atoms): 860 to 1,008 s each on 16 vCPUs (Intel Xeon).", "rev-vdW-DF2 relaxation of a slab in our DFT code (84 atoms): 22 s on 16 vCPUs (AMD EPYC).", "rev-vdW-DF2 single point on a slab in our DFT code, with a search for lower electronic states, 3 runs (84 to 93 atoms): 15 to 467 s each on 16 vCPUs (AMD EPYC, Intel Xeon).", "r²SCAN+rVV10 single point on a slab in our DFT code, with a search for lower electronic states, 2 runs (84 to 93 atoms): 85 to 233 s each on 16 vCPUs (AMD EPYC).", "optB88-vdW single point on a slab in our DFT code, with a search for lower electronic states, 2 runs (84 to 93 atoms): 29 to 49 s each on 16 vCPUs (AMD EPYC).", "RPBE single point on a slab in our DFT code, with a search for lower electronic states, 2 runs (84 to 93 atoms): 21 to 38 s each on 16 vCPUs (AMD EPYC).", "searches for saddles and their ends with a learned potential, and not DFT (93 atoms): 17 s on one shared H100.", "rev-vdW-DF2 force constants of an adsorbate by finite differences in our DFT code, 2 runs (93 atoms): 610 to 641 s each on 16 vCPUs (AMD EPYC, Intel Xeon)."]}